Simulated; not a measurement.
{"formula": "YbPdCu4", "space_group": "F-43m", "property": "relaxed structure and formation energy", "method": {"name": "r²SCAN", "program": "our DFT code", "known_error": "On alloys and other crystals with few anions or none in our tests, it missed measured formation enthalpies by 0.05 eV per atom and volumes by 1.5% on average."}, "notes": ["A learned potential took the relaxation's first steps, and DFT finished it. No distortion of lower symmetry was looked for, except any that an order of spins or orbitals brings, so the crystal may be unstable against one.", "The values with spin–orbit coupling rest on a further run, with no atom moved. All the others leave it out. In our tests on six compounds, our DFT code and VASP differed by 0.01 eV per atom on average in the coupling's effect on the formation energy.", "The hull is built from a list of measured and predicted phases of these elements, in the same method. Most of those were relaxed by a learned potential and then loosely by DFT, which in a few left the potential's cell as it was.", "In our tests the cohesive energies of 22 transition metals missed by 0.4 eV per atom on average, and a compound carries its elements' errors in proportion.", "The states at the Fermi level are averaged over about 0.1 eV.", "The formation energy is relative to fcc Yb, fcc Pd (ferromagnetic in r²SCAN, unlike the real metal; the moments lower that metal by about 10 meV per Pd atom) and fcc Cu.", "A real form can lie above another if it is made at high pressure or temperature. DFT can also misrank two forms, as r²SCAN puts rutile above anatase, and hcp Co above bcc.", "r²SCAN binds trivalent Yb too weakly, by about 0.6 eV for each Yb atom beyond its usual error, and divalent YbCl₂ by 0.4, in our tests against measurement. It also puts Yb's filled 4f levels too high, which narrows the gap of a compound of divalent Yb or closes it."], "caution": "Some of these results are doubtful; see the notes after them.", "values": {"formation_energy_eV_per_atom": -0.298, "energy_above_hull_meV_per_atom": 14, "cohesive_energy_eV_per_atom": 3.91, "band_gap_eV": 0.0, "states_at_fermi_level_per_eV_per_atom": 0.46, "unenhanced_sommerfeld_coefficient_mJ_per_K2_per_mol_of_atoms": 1.08, "density_g_per_cm3": 10.38, "volume_Å3_per_atom": 14.23, "magnetic_order": "none", "list_of_orders": [{"order": "no moments", "energy_meV_per_magnetic_atom": 0}, {"order": "spins opposed in half of the Yb–Yb pairs at 4.94 Å (0.2 μB on Yb)", "energy_meV_per_magnetic_atom": 2.7}, {"order": "parallel spins (0.2 μB on Yb)", "energy_meV_per_magnetic_atom": 3.4}], "formation_energy_with_spin_orbit_eV_per_atom": -0.313, "band_gap_with_spin_orbit_eV": 0.0, "states_at_fermi_level_with_spin_orbit_per_eV_per_atom": 1.04, "dimensions_of_bonding": 3, "is_polar": false, "nearest_neighbours_Å": {"Cu–Cu": 2.46, "Pd–Cu": 2.9, "Yb–Cu": 2.9}, "neighbours": {"Yb": "12 Cu at 2.90 Å and 4 Pd at 3.03 Å", "Pd": "12 Cu at 2.90 Å and 4 Yb at 3.03 Å", "Cu": "6 Cu (3 at 2.46 and 3 at 2.49 Å), 3 Pd at 2.90 Å and 3 Yb at 2.90 Å [icosahedron]"}, "lowest_mixture_of_other_formulas": [{"formula": "YbCu5", "space_group": "P6/mmm", "share_of_atoms": 0.333, "formation_energy_eV_per_atom": -0.168, "structure_is_from": "the Materials Project"}, {"formula": "Yb2Pd3Cu", "space_group": "R-3m", "share_of_atoms": 0.333, "formation_energy_eV_per_atom": -0.723, "structure_is_by_analogy": true}, {"formula": "Cu", "share_of_atoms": 0.333}], "energy_above_that_mixture_meV_per_atom": -1}, "measured": ["Measured: Sommerfeld coefficient 33.3 mJ/(K²·mol of atoms).", "Measured: Sommerfeld coefficient 33.3 mJ/(K²·mol of atoms) (heavy-fermion low-temperature C/T).", "Measured: band gap 0 eV (a metal, no gap)."], "structure": {"cell": {"a": 6.989}, "sites": [["Yb", "4a", 0, 0, 0], ["Pd", "4c", 0.25, 0.25, 0.25], ["Cu", "16e", 0.6242, 0.6242, 0.6242]], "relaxed_in": "r²SCAN", "before_relaxation": {"source": "a calculated one from the Materials Project", "space_group": "F-43m", "cell": {"a": 6.995}, "sites": [["Yb", "4a", 0, 0, 0], ["Pd", "4c", 0.25, 0.25, 0.25], ["Cu", "16e", 0.6246, 0.6246, 0.6246]]}}, "notes_on_the_results": {"notes": ["The crystal lies 14 meV per atom above another structure of this formula, one built by analogy with a form of CeCu₄Ga, in space group Cmmm. That structure has a formation energy of −0.312 eV per atom and 15.1 Å³ per atom, and is listed with 6 atoms in its primitive cell. On its own mesh of k-points, that structure's gap is zero in r²SCAN.", "The relaxed crystal is itself among the listed phases, one from the Materials Project, and the Materials Project or the COD lists a sample in its space group.", "This is the lowest state found from five collinear starts. The list's distances and energies, per Yb, are from rougher runs with fewer k-points, on the structure relaxed from parallel spins.", "Spin–orbit coupling's change in the states at the Fermi level is so large that it may come from a sharp peak in the density of states, and is then unreliable."]}, "run_times": {"relaxation_and_ground_state": ["Our DFT code, r²SCAN single point, 10 runs: from 9 s (6 atoms, 7×7×7 k-mesh, light settings) to 1.7 min (12 atoms, 256 k-points, spin-polarised, light settings) on 4 vCPUs (AMD EPYC), summing to 5.3 min.", "Our DFT code, r²SCAN single point, 2 runs (12 atoms, 512 k-points, spin-polarised): 56 to 97 s each on 16 vCPUs (AMD EPYC).", "Our DFT code, r²SCAN relaxation (6 atoms, 432 k-points, 5 steps): 46 s on 4 vCPUs (AMD EPYC).", "Our DFT code, r²SCAN single point with band energies (6 atoms, 8×8×8 k-mesh, bands at 96 k-points): 25 s on 4 vCPUs (AMD EPYC).", "Our DFT code, r²SCAN single point with density of states (6 atoms, 6×6×6 k-mesh, 12×12×12 k-mesh for the density of states): 15 s on 4 vCPUs (AMD EPYC).", "Our DFT code, r²SCAN+SOC single point with density of states (6 atoms, 6×6×6 k-mesh, 12×12×12 k-mesh for the density of states): 28 s on 16 vCPUs (AMD EPYC).", "Together these used 75 vCPU-minutes."]}}